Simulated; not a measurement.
{"film": "amorphous In–Ga–Zn oxide (In:Ga:Zn = 1:2:1)", "defect": "an oxygen vacancy", "method": "Plane-wave PAW DFT in VASP 6.6.1, with the potentials In_d, Ga_d_GW, Zn, O and H, at 450 eV, in a periodic amorphous cell of about 72 metal atoms, made self-consistent at the one k-point (¼, ¼, ¼). Each run begins with a rough one in PBEsol, which in a charged cell gives a BRMIX warning, as it starts from neutral atoms. Every run is a single point at a structure that r²SCAN relaxed in our DFT code, in a cell that a learned potential had quenched. A defect's structure is a minimum from a search about one site. It needn't be the lowest there, nor its charge the stable one. The cell has one defect for about 100 O, and a uniform background cancels any charge. Its O are matched to the perfect film's by the least movement, which also names any vacant site, and a distance from the defect is from the nearest of that site and its H. The O K edge is the absorption of X-rays by one O's 1s electron, in the dipole approximation, as the mean of three polarisations. The cell is made self-consistent, without spin, with a whole 1s electron or half of one taken from that O and from the cell, in the meta-GGA r²SCAN or LAK. With that density held, the empty levels are found at four special k-points. A line's energy is its level, plus the cost in total energy of the whole hole in the same functional, plus one constant for each method, which puts crystalline ZnO's highest peak at 537.6 eV, the median of seven published spectra, which span 1.1 eV. Lines are Gaussians, 1 eV wide at half height, and there are no vibrations or excitations of a second electron. Everything is for 528 to 548 eV. The edge is where the cross-section first reaches 0.25 Mb, the mean energy is weighted by it, and a peak is a maximum that stands out by 3% of the highest. An initial-state shift is the depth of r²SCAN's 1s level with no hole, less the mean in the perfect cell. For that, the levels of the half of the atoms that lie furthest from the defect are aligned with the perfect cell's. The O is the hydroxyl's, or at a vacancy the one within 4 Å whose level the vacancy changes most, up or down. It's compared with the O at the same site of the perfect film. A film's spectrum would be the mean over all its O. The initial-state shifts aren't corrected for the charged defect's periodic images or background. In, Ga and Zn count as bonded to O within 2.65, 2.35 and 2.5 Å, and to H within 2.45, 2.2 and 2.25, and H to O within 1.3.", "film's_making": "The film is modelled by 8 cubic, periodic and stoichiometric cells of 171 atoms, with no surface and no hydrogen of their own. A learned potential cooled each from a melt, at 10 K/ps from 1,900 to 700 K, at no pressure. r²SCAN relaxed the cells to zero pressure, though a cube keeps a shear stress of about 1 GPa, and aged them: it put a vacancy (neutral, and +2) or a proton at each O, or a hydride beside each metal atom, relaxed, undid that and relaxed again, and kept any form that was over 0.04 eV lower with no O–O or metal–metal bond. A wider search can still find lower ones. A sputtered or ALD film isn't made so, and its structure may differ.", "known_errors": "At three sites in r²SCAN with a whole hole, a 3×3×3 mesh in place of the four k-points changed the cross-section by 1% on average, and moved the edge and peaks by at most 0.1 eV, though a faint peak can come or go. No larger cell was tried, and no second code has repeated a spectrum.", "lab_check": "Six measured peaks of crystalline β-Ga₂O₃, In₂O₃ and Mg(OH)₂ were compared with our nearest ones. On the scale that we had fixed beforehand, from the highest peaks of ZnO and MgO, r²SCAN's with a whole hole were 1.0 eV off on average, or 30% of the peaks' spacing, which misses our bar of 15%. That matched different peaks of MgO, so after seeing the spectra we set the scale here on ZnO alone. On it the miss is 0.5 eV (15%) with a whole hole in either functional, which is no fresh test. Half a hole does as well on the oxides, but gives no separate first peak in the hydroxide. The heights weren't checked, and we found no measured spectrum of a film like these or of a defect.", "series": "O K edges: oxygen vacancies in amorphous In–Ga–Zn oxide (In:Ga:Zn = 1:2:1)", "cell": {"name": "cell 6, site 138", "atoms_with_no_defect": "In18 Ga36 Zn18 O99", "side_Å": 13.02, "film's_density_g/cm³": 5.66}, "charge": "+2", "metals_about_the_vacant_site_in_the_perfect_film": "InGa2", "atoms_within_4_Å_of_the_defect_or_described_below,_by_their_numbers_in_this_cell,_xyz_in_Å": "the vacant site: 0.00 0.00 0.00; Ga 26: -0.84 -1.76 -0.41; O 73: 0.35 -1.15 -1.64; In 16: 1.21 0.71 -1.91; O 129: -2.48 -0.93 0.08; O 126: -1.03 -0.58 2.42; O 137: 2.63 0.53 -0.43; O 151: 0.42 2.58 -1.57; Ga 51: 2.74 0.02 1.34; Ga 29: -2.11 0.94 1.99; O 136: -0.42 -3.01 0.87; O 93: -2.56 1.85 0.37; O 157: 2.26 -1.76 1.48; Ga 30: -3.07 0.51 -0.88; Zn 56: -1.37 2.71 -1.17; O 113: -2.05 1.09 -2.29; O 163: 1.95 1.03 2.58; Zn 58: 0.31 0.44 3.41; O 111: -1.58 -3.00 -1.64; O 100: -1.12 2.08 2.98", "O": "atom 73", "is": "the most changed O within 4 Å", "neighbours_(and_how_many_O_each_metal_has)": "Ga at 1.81 Å (4 O), In at 2.07 Å (4 O), In at 2.42 Å (6 O)", "from_the_defect_Å": 2.03, "in_the_perfect_film": "In at 2.07 Å (5 O), In at 2.09 Å (6 O), In at 2.12 Å (6 O)", "moved_from_there_Å": 1.01, "initial-state_shift_in_r²SCAN_eV": -0.18, "of_which_the_change_from_the_perfect_film_eV": 0.74, "absorption_in_the_perfect_film": {"cross-section_in_Mb_at_every_0.5_eV_from_528_eV": {"r²SCAN, whole hole": "0.00 0.00 0.00 0.00 0.01 0.05 0.13 0.28 0.54 0.83 1.02 0.96 0.77 0.68 0.67 0.62 0.53 0.46 0.46 0.53 0.60 0.68 0.72 0.68 0.68 0.66 0.59 0.53 0.47 0.41 0.35 0.34 0.35 0.33 0.30 0.28 0.30 0.30 0.30 0.35 0.41", "r²SCAN, half a hole": "0.00 0.00 0.00 0.01 0.04 0.08 0.16 0.29 0.49 0.76 1.02 1.04 0.93 0.84 0.80 0.71 0.61 0.55 0.57 0.62 0.67 0.76 0.81 0.86 0.87 0.83 0.77 0.68 0.58 0.48 0.44 0.45 0.43 0.38 0.34 0.34 0.34 0.33 0.36 0.42 0.45", "LAK, whole hole": "0.00 0.00 0.00 0.00 0.02 0.06 0.13 0.28 0.52 0.79 0.98 0.94 0.80 0.70 0.66 0.59 0.48 0.42 0.43 0.52 0.60 0.65 0.67 0.64 0.65 0.67 0.61 0.54 0.47 0.40 0.34 0.34 0.34 0.32 0.29 0.27 0.30 0.30 0.31 0.35 0.40"}, "peaks_in_eV_(and_Mb)": {"r²SCAN, whole hole": "533.1 (1.03), 538.9 (0.72)", "r²SCAN, half a hole": "533.3 (1.06), 539.8 (0.88)", "LAK, whole hole": "533.1 (1.00), 538.9 (0.67), 540.3 (0.67)"}, "edge_eV": {"r²SCAN, whole hole": 531.41, "r²SCAN, half a hole": 531.37, "LAK, whole hole": 531.42}, "mean_energy_eV": {"r²SCAN, whole hole": 538.32, "r²SCAN, half a hole": 538.51, "LAK, whole hole": 538.34}}, "absorption_with_the_defect": {"cross-section_in_Mb_at_every_0.5_eV_from_528_eV": {"r²SCAN, whole hole": "0.00 0.00 0.00 0.00 0.01 0.06 0.17 0.34 0.59 0.92 1.11 0.94 0.68 0.59 0.61 0.68 0.71 0.67 0.56 0.53 0.62 0.71 0.64 0.50 0.44 0.46 0.44 0.42 0.41 0.40 0.40 0.42 0.45 0.44 0.38 0.35 0.33 0.30 0.28 0.28 0.29", "r²SCAN, half a hole": "0.00 0.00 0.00 0.00 0.02 0.06 0.16 0.32 0.53 0.80 1.02 1.03 0.98 0.85 0.73 0.75 0.83 0.77 0.63 0.65 0.79 0.87 0.76 0.64 0.61 0.59 0.55 0.54 0.51 0.46 0.47 0.52 0.54 0.48 0.44 0.41 0.36 0.33 0.32 0.32 0.34", "LAK, whole hole": "0.00 0.00 0.00 0.00 0.02 0.11 0.23 0.37 0.58 0.89 1.05 0.87 0.65 0.62 0.66 0.69 0.69 0.63 0.53 0.52 0.59 0.67 0.62 0.48 0.42 0.43 0.42 0.41 0.41 0.40 0.39 0.41 0.44 0.42 0.37 0.34 0.32 0.28 0.28 0.28 0.29"}, "peaks_in_eV_(and_Mb)": {"r²SCAN, whole hole": "533.0 (1.11), 536.0 (0.71), 538.5 (0.71), 544.1 (0.46)", "r²SCAN, half a hole": "533.2 (1.05), 536.1 (0.83), 538.4 (0.87), 543.8 (0.54)", "LAK, whole hole": "532.9 (1.05), 535.7 (0.69), 538.6 (0.68), 544.1 (0.44)"}, "edge_eV": {"r²SCAN, whole hole": 531.26, "r²SCAN, half a hole": 531.31, "LAK, whole hole": 531.07}, "mean_energy_eV": {"r²SCAN, whole hole": 538.17, "r²SCAN, half a hole": 538.39, "LAK, whole hole": 538.11}}, "change_from_the_perfect_film_eV": {"edge": {"r²SCAN, whole hole": -0.16, "r²SCAN, half a hole": -0.06, "LAK, whole hole": -0.35}, "mean energy": {"r²SCAN, whole hole": -0.15, "r²SCAN, half a hole": -0.12, "LAK, whole hole": -0.23}}, "run_times": ["r²SCAN ground state, with core levels and field gradients, in VASP, 2 runs (170 to 171 atoms): 855 to 1,251 s each on 16 vCPUs (AMD EPYC).", "r²SCAN single point with a core hole, and its absorption at that density, in VASP, 2 runs (170 to 171 atoms): 2,820 to 2,879 s each on 16 vCPUs (AMD EPYC).", "r²SCAN single point with half a core hole, and its absorption at that density, in VASP, 2 runs (170 to 171 atoms): 1,866 to 2,065 s each on 16 vCPUs (AMD EPYC, Intel Xeon).", "LAK single point with a core hole, and its absorption at that density, in VASP, 2 runs (170 to 171 atoms): 1,579 to 2,136 s each on 16 vCPUs (AMD EPYC, Intel Xeon).", "LAK ground state, with core levels and field gradients, in VASP, 2 runs (170 to 171 atoms): 949 to 966 s each on 16 vCPUs (AMD EPYC, Intel Xeon)."]}